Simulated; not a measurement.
{"formula": "Ag", "space_group": "Fm-3m", "property": "the elastic constants, and the bulk, shear and Young's moduli", "method": {"name": "small strains, starting from the crystal as relaxed in AM05", "program": "VASP 6.6.1", "run_in": "AM05", "as_run": ["VASP strained the relaxed crystal, in AM05."], "in_general": "The cell is strained slightly along each independent direction, its atoms are relaxed, and the elastic constants are read from the stresses, in the ground state's own method and magnetic order. The moduli are Hill's means for a dense polycrystal at 0 K. They say how a perfect crystal gives at first, and nothing of when it yields or breaks. Our DFT code, VASP or ABINIT gives the forces and stresses, and our own scripts fit the constants to them. Outside our DFT code they also relax the atoms, and they correct VASP's stress for its cutoff."}, "notes": ["VASP strained the relaxed crystal, in AM05."], "structure": {"cell": {"a": 4.054}, "sites": [["Ag", "4a", 0, 0, 0]], "relaxed_in": "AM05", "starting_structure": "a measured one from the Crystallography Open Database"}, "values": {"bulk_modulus_in_GPa": 116, "shear_modulus_in_GPa": 36, "Young's_modulus_in_GPa": 97}, "notes_on_the_results": {"notes": ["Elastic constants in GPa (atoms relaxed under strains of about 2%): C₁₁ = 141, C₁₂ = 104, C₄₄ = 54.4.", "A polycrystal, by Hill's mean: bulk modulus 116 GPa, shear modulus 35.6 GPa, Young's modulus 96.8 GPa, Poisson's ratio 0.36."]}, "run_times": {"this_calculation": ["The learned potential PET-OMat, finite-difference Hessian to precondition DFT's relaxation, 2 runs (1 atom): 1 s each on 4 vCPUs (AMD EPYC).", "VASP, AM05 relaxation in a fixed cell for the elastic constants, 2 runs (1 atom, 28×28×28 k-mesh, 1 step): 86 s to 1.8 min each on 16 vCPUs (AMD EPYC).", "Together these used 51 vCPU-minutes."]}}